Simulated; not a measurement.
{"series": "Loss of X from GaX2 as a radical, in the gas", "what_changes": "the ligand X", "about": "These values are gathered from the members' own records, and the series may have further members that aren't given here. A pair of members is compared in the methods that have both. The methods disagree on it if two put it in opposite orders, each by more than any stated margin, and it's otherwise too close to tell if one is within that margin. Signs are counted likewise. A percentage is null where the mean size is within the margin. Agreement between methods doesn't show that they're right.", "quantities": [{"quantity": "the reaction's enthalpy at 298 K, in kJ/mol", "methods_and_checks": ["Single points, in Gaussian bases, on PBE0-D3(BJ) structures, with shared vibrational and spin–orbit terms. CCSD(T) is in a triple-zeta basis, with MP2's correction to quadruple zeta. A member may never have been made. The check that follows covers only the members that are marked as within it. On 36 measured main-group bond enthalpies (nearly all to H, halogens or alkyls, and none of them to Ga or In), ωB97M-V is off by a mean of 10 kJ/mol (3.1%), and passes the marks that were set beforehand."], "members": [{"member": "GaH2 (X = H)", "ωB97M-V": 164.1, "PBE0-D3(BJ)": 168.3, "r²SCAN-D4": 185.1, "ωB97M(2)": 166.7, "CCSD(T)": 158.3}, {"member": "GaMe2 (X = Me)", "ωB97M-V": 136.3, "PBE0-D3(BJ)": 144.2, "r²SCAN-D4": 141.4, "ωB97M(2)": 141.2, "CCSD(T)": 128.8}, {"member": "GaEt2 (X = Et)", "ωB97M-V": 120.4, "PBE0-D3(BJ)": 126.8, "r²SCAN-D4": 124.8, "ωB97M(2)": 127.4, "CCSD(T)": 117.3}, {"member": "GaF2 (X = F)", "ωB97M-V": 275.3, "PBE0-D3(BJ)": 282.4, "r²SCAN-D4": 302.6, "ωB97M(2)": 280.2, "CCSD(T)": 270.5}, {"member": "GaCl2 (X = Cl)", "ωB97M-V": 192.6, "PBE0-D3(BJ)": 205.9, "r²SCAN-D4": 218.3, "ωB97M(2)": 193.1, "CCSD(T)": 181.0}, {"member": "GaBr2 (X = Br)", "ωB97M-V": 137.1, "PBE0-D3(BJ)": 160.0, "r²SCAN-D4": 172.3, "ωB97M(2)": 146.0, "CCSD(T)": 136.8}, {"member": "GaI2 (X = I)", "ωB97M-V": 86.3, "PBE0-D3(BJ)": 112.2, "r²SCAN-D4": 120.2, "ωB97M(2)": 97.2, "CCSD(T)": 89.3}, {"member": "Ga(NMe2)2 (X = NMe2, dimethylamido)", "ωB97M-V": 96.3, "PBE0-D3(BJ)": 100.9, "r²SCAN-D4": 104.1, "ωB97M(2)": 107.0, "CCSD(T)": 100.7}, {"member": "Ga(OH)2 (X = OH, hydroxo)", "ωB97M-V": 203.9, "PBE0-D3(BJ)": 212.2, "r²SCAN-D4": 225.7, "ωB97M(2)": 213.0, "CCSD(T)": 203.5}], "agreement": {"margin": 4.0, "all methods": {"on_each_member's_sign": {"agree": 9, "disagree": 0}, "on_each_pair's_order": {"agree": 34, "disagree": 1, "too_close_to_tell": 1}}, "PBE0-D3(BJ) against ωB97M-V": {"on_each_member's_sign": {"agree": 9, "disagree": 0}, "on_each_pair's_order": {"agree": 34, "disagree": 1, "too_close_to_tell": 1}, "mean_difference": 11.2, "mean_absolute_difference_as_percent_of_the_mean_size": 7.1, "mean_absolute_difference_in_changes_between_members_as_percent_of_their_mean_size": 12.5}, "r²SCAN-D4 against ωB97M-V": {"on_each_member's_sign": {"agree": 9, "disagree": 0}, "on_each_pair's_order": {"agree": 34, "disagree": 1, "too_close_to_tell": 1}, "mean_difference": 20.2, "mean_absolute_difference_as_percent_of_the_mean_size": 12.9, "mean_absolute_difference_in_changes_between_members_as_percent_of_their_mean_size": 20.2}, "ωB97M(2) against ωB97M-V": {"on_each_member's_sign": {"agree": 9, "disagree": 0}, "on_each_pair's_order": {"agree": 35, "disagree": 0, "too_close_to_tell": 1}, "mean_difference": 6.61, "mean_absolute_difference_as_percent_of_the_mean_size": 4.2, "mean_absolute_difference_in_changes_between_members_as_percent_of_their_mean_size": 6.3}, "CCSD(T) against ωB97M-V": {"on_each_member's_sign": {"agree": 9, "disagree": 0}, "on_each_pair's_order": {"agree": 35, "disagree": 0, "too_close_to_tell": 1}, "mean_difference": -2.9, "mean_absolute_difference_as_percent_of_the_mean_size": 2.9, "mean_absolute_difference_in_changes_between_members_as_percent_of_their_mean_size": 8.9}}}, {"quantity": "the length of the bond that breaks, in Å", "methods_and_checks": ["Relaxed in PBE0-D3(BJ), in the DFT code. On 33 measured gas-phase bond lengths, PBE0-D3(BJ) is off by a mean of 0.009 Å (0.5%), and passes the marks that were set beforehand."], "members": [{"member": "GaH2 (X = H)", "PBE0-D3(BJ)": 1.58}, {"member": "GaMe2 (X = Me)", "PBE0-D3(BJ)": 1.987}, {"member": "GaEt2 (X = Et)", "PBE0-D3(BJ)": 2.0}, {"member": "GaF2 (X = F)", "PBE0-D3(BJ)": 1.749}, {"member": "GaCl2 (X = Cl)", "PBE0-D3(BJ)": 2.154}, {"member": "GaBr2 (X = Br)", "PBE0-D3(BJ)": 2.308}, {"member": "GaI2 (X = I)", "PBE0-D3(BJ)": 2.529}, {"member": "Ga(NMe2)2 (X = NMe2, dimethylamido)", "PBE0-D3(BJ)": 1.852}, {"member": "Ga(OH)2 (X = OH, hydroxo)", "PBE0-D3(BJ)": 1.79}]}]}